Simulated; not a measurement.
{"formula": "Cs3K2InCl6", "space_group": "C2/m", "property": "effective masses", "method": {"name": "r²SCAN+rVV10 without spin–orbit coupling or phonons, as the bare bands' conductivity masses, averaged over each edge's carriers at 300 K", "program": "The DFT code and BoltzTraP2 26.3.1", "known_error": "We have no test on bands as narrow as its holes', whose masses depend strongly on the functional, and whose real carriers often hop as small polarons, while in our tests the electrons' masses of 12 semiconductors were 8% off HSE06's."}, "notes": ["A carrier's mass is the harmonic mean over directions.", "The distance to the next band is the least at one k-point, among the states within 0.1 eV of the edge.", "Values are capped at 50 mₑ. A heavier mass is only rough, and the interpolation's noise can make it far too light.", "Coordinates of k are in the reciprocal axes of the conventional cell.", "The remaining notes are on the crystal's structure and ground state.", "The gap of a halide in r²SCAN+rVV10 is typically 25 to 35% too narrow, by our tests."], "values": {"electron_mass_mₑ": 0.89, "electron_masses_by_direction_mₑ": {"along b": 0.55, "along c": 0.7, "normal to the bc plane": 6.8}, "electron_density_of_states_mass_mₑ": 1.1, "effective_density_of_conduction_states_at_300_K_per_cm3": 3e+19, "conduction_bottom_at": "zone-boundary point k = (1, 0, −0.5)", "distance_to_the_next_conduction_band_eV": 0.69, "hole_mass_mₑ": 3.8, "hole_masses_by_direction_mₑ": {"along b": 2.1, "along c": 3.2, "normal to the bc plane": "over 50"}, "hole_density_of_states_mass_mₑ": 4.5, "effective_density_of_valence_states_at_300_K_per_cm3": 2.4e+20, "valence_top_at": "zone-boundary point k = (0.5, 0.5, −0.5)", "distance_to_the_next_valence_band_eV": 1.62}, "structure": {"cell": {"a": 20.312, "b": 4.631, "c": 9.363, "beta": 103.51}, "sites": [["Cs", "2a", 0, 0, 0], ["Cs", "4i", 0.336, 0, 0.6631], ["K", "4i", 0.3317, 0, 0.1627], ["In", "2c", 0, 0, 0.5], ["Cl", "4i", 0.1628, 0, 0.6058], ["Cl", "4i", 0.1727, 0, 0.0704], ["Cl", "4i", 0.4906, 0, 0.2614]], "relaxed_in": "r²SCAN+rVV10", "starting_structure": "a calculated one from the Alexandria database"}, "ground_state": {"method": "r²SCAN+rVV10", "program": "dft", "energy_above_hull_meV_per_atom": 64, "magnetic_order": "none"}, "notes_on_the_results": {"notes": ["Holes, whose edge lies at the zone-boundary point k = (0.5, 0.5, −0.5): 2.15 mₑ along b, 3.19 along c and 440 normal to the bc plane, with a harmonic mean of 3.84. Their density-of-states mass, with all bands and valleys, is 4.52 mₑ. At the edge's own wavevector, the next band lies 1.75 eV lower. Among the states within 0.1 eV of the edge, that vertical distance falls to about 1.62 eV."]}, "run_times": {"this_property": ["r²SCAN+rVV10 single point with band energies, 5 runs (12 atoms, 24 k-points): from 10 s (bands at 40 k-points) to 33 s (bands at 320 k-points) on 16 vCPUs (Intel Xeon), summing to 1.8 min.", "BoltzTraP2, band interpolation and Boltzmann transport (12 atoms, 2 bands, 472 irreducible k-points): 5 s on 4 vCPUs (AMD EPYC).", "Together these used 29 vCPU-minutes."]}}